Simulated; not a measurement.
{"formula": "ZrTe", "space_group": "Pnma", "property": "surface energy and work function", "of": {"face": "(0 0 1)", "termination": "Te, with Zr at 0.79 Å beneath it as cut"}, "method": {"name": "r²SCAN on a slab", "program": "dft", "known_error": "In our r²SCAN tests, work functions were 0.2 eV too low on average and up to 0.7 (37 faces of 16 crystals), and five elements' mean surface energies within 21% of measurement; compounds' are untested."}, "notes": ["The surface stress is rough: in our test on one face of a metal, it went from 0.8 to 1.9 N/m with the mesh and the thickness.", "The cut breaks 14.1 Zr–Te (2.88 to 3.10 Å) and 7.1 Zr–Zr (3.24 Å) bonds per nm², for the two new faces together.", "The slab is bare and stoichiometric. A learned potential (PET-OMat) chose its cut and starting positions, from which r²SCAN relaxed it. A reconstruction may have been missed, and no other thickness was tried.", "The values leave out spin–orbit coupling.", "The remaining notes are on the crystal's structure and ground state.", "A real form can lie above another if it is made at high pressure or temperature. DFT can also misrank two forms, as r²SCAN puts rutile above anatase, and hcp Co above bcc."], "values": {"surface_energy_J_per_m2": 1.09, "work_function_eV": 3.76, "tensile_surface_stress_averaged_over_directions_N_per_m": 0.2, "outer_atoms_move_out_from_slab_middle_A": {"Te": 0.23}}, "structure": {"cell": {"a": 7.439, "b": 3.813, "c": 6.992}, "sites": [["Zr", "4c", 0.0077, 0.25, 0.1876], ["Te", "4c", 0.2087, 0.25, 0.5752]], "relaxed_in": "r²SCAN", "starting_structure": "a measured one from the Crystallography Open Database", "slab": {"atoms": 16, "thickness_A": 14.0, "surface_cell": {"a": 3.81, "b": 7.44, "gamma": 90.0}}}, "ground_state": {"method": "r²SCAN", "program": "dft", "energy_above_hull_meV_per_atom": 25, "magnetic_order": "none"}, "notes_on_the_results": {"notes": ["The remaining notes are on the crystal's structure and ground state.", "The crystal lies 25 meV per atom above another structure of this formula, a measured one (COD 1541211) in space group P-6m2."]}, "run_times": {"this_property": ["The learned potential PET-OMat, first guess at the structure, which DFT may not use (8 atoms): 7 s on 4 vCPUs (Intel Xeon).", "The learned potential PET-OMat, screening and relaxations of candidate slabs, 3 runs (at most 112 atoms): from 31 s (1 face) to 2.5 min (14 faces) on 16 vCPUs (AMD EPYC), summing to 3.6 min.", "r²SCAN relaxation in a fixed cell, 3 runs (cell with vacuum): from 82 s (16 atoms, 60 k-points, 3 steps) to 3.4 min (24 atoms, 40 k-points, 3 steps) on 16 vCPUs (AMD EPYC), summing to 6.8 min.", "r²SCAN single point, 6 runs: from 13 s (8 atoms, 1,080 k-points) to 52 s (24 atoms, 90 k-points, cell with vacuum) on 16 vCPUs (AMD EPYC), summing to 3.0 min.", "Together these used 3.6 vCPU-hours.", "These runs were for 3 cuts of its faces together."]}}